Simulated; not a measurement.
{"formula": "Ag2MgGeTe4", "space_group": "I-42m", "property": "surface energy and band edges", "of": {"face": "(1 1 0)", "terminations": ["half a plane of Te, with 2 Ag at 0.13 Å beneath it as cut", "half a plane of Te, with MgGeTe2 at 2.10 Å beneath it as cut"]}, "method": {"name": "r²SCAN+rVV10 on a slab", "program": "dft"}, "notes": ["The cut leaves half of one plane on each side, and a face that ends in a whole plane can have very different values.", "The cut breaks 5.3 Ag–Te (2.75 Å), 2.7 Mg–Te (2.83 Å) and 0.9 Ge–Te (2.61 Å) bonds per nm², for the two new faces together.", "The slab's two sides differ, so its energy and stress are their means, and any pair of numbers is in the order of the terminations.", "The slab is bare and stoichiometric. A learned potential (PET-OMat) chose its cut.", "The values leave out spin–orbit coupling.", "The remaining notes are on the crystal's structure and ground state.", "The ground state's two gaps alone don't show whether spin–orbit coupling has inverted the bands.", "r²SCAN+rVV10 puts Cu's and Ag's filled d levels too high, so such a compound's gap is typically 0.6 to 1.1 eV too narrow, and can close.", "With spin–orbit coupling a gap in r²SCAN+rVV10 is usually too narrow, unless the bands are inverted, so it needn't be nearer the real one than the gap without."], "caution": "Some of these results are doubtful; see the notes after them.", "values": {"mean_surface_energy_J_per_m2": null, "ionisation_energy_eV": null, "electron_affinity_eV": null}, "structure": {"cell": {"a": 6.314, "c": 12.623}, "sites": [["Ag", "4d", 0, 0.5, 0.25], ["Mg", "2a", 0, 0, 0], ["Ge", "2b", 0, 0, 0.5], ["Te", "8i", 0.2353, 0.2353, 0.3769]], "relaxed_in": "r²SCAN+rVV10", "starting_structure": "a calculated one, made by putting other elements into a structure from the Materials Project or the Crystallography Open Database and relaxing it with the learned potential PET-OMat", "slab": {"atoms": 80, "thickness_A": 22.3, "surface_cell": {"a": 7.73, "b": 14.81, "gamma": 100.0}}}, "ground_state": {"method": "r²SCAN+rVV10", "program": "dft", "energy_above_hull_meV_per_atom": 37, "magnetic_order": "none"}, "notes_on_the_results": {"notes": ["As cut, the slab has an electric field inside, from a polar cut or from charge that passes between its sides, and it wasn't relaxed. Another termination of this face needn't have one. Such a field tilts a slab's levels, and makes its energy depend on its thickness. So its figures are unreliable, and none is given as a value."], "on_the_method": {"known_error": "None applies, since it gives no value."}}, "run_times": {"this_property": ["The learned potential PET-OMat, first guess at the structure, which DFT may not use (8 atoms): 7 s on 4 vCPUs (Intel Xeon).", "The learned potential PET-OMat, screening and relaxations of candidate slabs, 3 runs (at most 128 atoms): from 57 s (1 face) to 3.2 min (13 faces) on 16 vCPUs, summing to 5.2 min.", "r²SCAN+rVV10 relaxation in a fixed cell (16 atoms, 16 k-points, cell with vacuum, 5 steps): 41 s on 4 vCPUs (AMD EPYC 9R45).", "r²SCAN+rVV10 single point, 5 runs: from 16 s (8 atoms, 128 k-points) to 42 s (16 atoms, 25 k-points, cell with vacuum) on 4 vCPUs (AMD EPYC), summing to 2.5 min.", "r²SCAN+rVV10 single point, 13 runs: from 17 s (24 atoms, 9 k-points, cell with vacuum) to 5.8 min (80 atoms, 28 k-points, cell with vacuum) on 16 vCPUs (AMD EPYC), summing to 16 min.", "r²SCAN+rVV10 relaxation in a fixed cell, 6 runs (cell with vacuum): from 34 s (24 atoms, 9 k-points, 7 steps) to 1.9 min (40 atoms, 25 k-points, 7 steps) on 16 vCPUs (AMD EPYC), summing to 5.7 min.", "r²SCAN+rVV10 single point with band energies (24 atoms, 25 k-points, bands at 16 k-points, cell with vacuum): 34 s on 16 vCPUs (AMD EPYC).", "r²SCAN+rVV10 single point with band energies (8 atoms, 75 k-points, bands at 1 k-point): 9 s on 4 vCPUs (AMD EPYC).", "HSE06 single point with band energies (8 atoms, 75 k-points, bands at 2 k-points): 26 s on 16 vCPUs (AMD EPYC).", "HSE06 single point (8 atoms, 75 k-points): 59 s on 16 vCPUs (Intel Xeon).", "HSE06 single point, 2 runs (9 k-points, cell with vacuum): 41 s (16 atoms) and 2.1 min (24 atoms) on 16 vCPUs (AMD EPYC).", "Together these used 8.8 vCPU-hours.", "These runs were for 5 cuts of its faces together."]}}